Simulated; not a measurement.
{"formula": "LiSrIn2Br5", "space_group": "Cmc2_1", "property": "electric field gradients and quadrupole couplings", "method": {"name": "r²SCAN+rVV10", "program": "dft", "known_error": "In our tests on 74 crystals, 83 quadrupole couplings of various elements lay typically 10% from the measured ones, and within 25% four times in five, though small ones can be far off."}, "notes": ["The gradients are for atoms at rest. Vzz is the tensor's principal value of largest size. A coupling is the size of eQVzz/h, for the isotope's tabulated quadrupole moment Q (Stone, IAEA, INDC(NDS)-0833, 2021). A site's number counts its element's sites in the structure's order.", "Spin–orbit coupling is left out, which can move the gradients at and beside In. In our tests it moved some heavy elements' by next to nothing, and Bi's in Bi₂Se₃ by over half.", "The remaining notes are on the crystal's structure and ground state.", "The gap of a halide in r²SCAN+rVV10 is typically 25 to 35% too narrow, by our tests."], "structure": {"cell": {"a": 4.49, "b": 18.762, "c": 13.356}, "sites": [["Li", "4a", 0, 0.0473, 0], ["Sr", "4a", 0, 0.2978, 0.4026], ["In", "4a", 0, 0.3787, 0.0997], ["In", "4a", 0, 0.4009, 0.7494], ["Br", "4a", 0, 0.0104, 0.6659], ["Br", "4a", 0, 0.1376, 0.4197], ["Br", "4a", 0, 0.1826, 0.054], ["Br", "4a", 0, 0.2127, 0.752], ["Br", "4a", 0, 0.4616, 0.4108]], "relaxed_in": "r²SCAN+rVV10", "starting_structure": "a calculated one from the Alexandria database"}, "values": {"sites": {"Li": {"Vzz_1e21_V_per_m2": 0.064, "asymmetry": 0.06, "isotope": "7Li", "quadrupole_coupling_size_MHz": 0.062, "highest_NQR_line_MHz": 0.031}, "Sr": {"Vzz_1e21_V_per_m2": 2.27, "asymmetry": 0.31, "isotope": "87Sr", "quadrupole_coupling_size_MHz": 16.7, "highest_NQR_line_MHz": 2.76}, "In1": {"Vzz_1e21_V_per_m2": 3.22, "asymmetry": 0.58, "isotope": "115In", "quadrupole_coupling_size_MHz": 60.2, "highest_NQR_line_MHz": 9.75}, "In2": {"Vzz_1e21_V_per_m2": 2.42, "asymmetry": 0.19, "isotope": "115In", "quadrupole_coupling_size_MHz": 45.2, "highest_NQR_line_MHz": 7.51}, "Br1": {"Vzz_1e21_V_per_m2": -6.74, "asymmetry": 0.31, "Vzz_axis": "towards a neighbouring Li", "isotope": "79Br", "quadrupole_coupling_size_MHz": 50.3, "highest_NQR_line_MHz": 25.6}, "Br2": {"Vzz_1e21_V_per_m2": -4.27, "asymmetry": 0.12, "Vzz_axis": "towards a neighbouring Sr", "isotope": "79Br", "quadrupole_coupling_size_MHz": 31.9, "highest_NQR_line_MHz": 16.0}, "Br3": {"Vzz_1e21_V_per_m2": -0.76, "asymmetry": 0.79, "Vzz_axis": "at 67° to its shortest bond (to Li)", "isotope": "79Br", "quadrupole_coupling_size_MHz": 5.66, "highest_NQR_line_MHz": 3.11}, "Br4": {"Vzz_1e21_V_per_m2": -4.29, "asymmetry": 0.54, "Vzz_axis": "at 72° to its shortest bond (to Sr)", "isotope": "79Br", "quadrupole_coupling_size_MHz": 32.0, "highest_NQR_line_MHz": 16.8}, "Br5": {"Vzz_1e21_V_per_m2": -3.94, "asymmetry": 0.01, "Vzz_axis": "at 64° to its shortest bond (to Li)", "isotope": "79Br", "quadrupole_coupling_size_MHz": 29.4, "highest_NQR_line_MHz": 14.7}}}, "ground_state": {"method": "r²SCAN+rVV10", "program": "dft", "energy_above_hull_meV_per_atom": 41, "magnetic_order": "none"}, "notes_on_the_results": {"notes": ["By Löwdin's projections, Br1's p orbital along the axis of Vzz holds 1.90 electrons, and the two across it 1.77 each on average; Br2's p orbital along the axis of Vzz holds 1.84 electrons, and the two across it 1.77 each on average; Br4's p orbital along the axis of Vzz holds 1.83 electrons, and the two across it 1.79 each on average. These counts move charge from anions to cations, so they compare only between sites with like neighbours, and to about 0.03 electron. In our tests an imbalance of under 0.2 electron followed the gradient poorly."]}, "run_times": {"this_property": ["r²SCAN+rVV10 single point with electric field gradients (18 atoms, 80 k-points): 30 s on 16 vCPUs (Intel Xeon).", "r²SCAN+rVV10 single point (18 atoms, 80 k-points): 39 s on 16 vCPUs (Intel Xeon).", "Together these used 18 vCPU-minutes."]}}